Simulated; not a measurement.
{"series": "Fluorite oxides with 1 Sr on cation sites and 1 anion vacancy, in a cell of 32 formula units, as a (111) film at 0% strain", "what_changes": "the host", "about": "These values are gathered from the members' own records, and the series may have further members that aren't given here. A pair of members is compared in the methods that have both. The methods disagree on it if two put it in opposite orders, each by more than any stated margin, and it's otherwise too close to tell if one is within that margin. Signs are counted likewise. A percentage is null where the mean size is within the margin. Agreement between methods doesn't show that they're right.", "quantities": [{"quantity": "the monoclinic (P2₁/c) phase's energy over that of the polar phase in the film's named orientation, in meV per formula unit", "methods_and_checks": ["DFT, from structures that the learned potential PET-MAD proposed. Each semilocal functional has its own relaxations, and any other method is a single point on those of r²SCAN+rVV10. A film is a bulk cell, strained from its own composition's stress-free polar phase. This phase takes its lowest orientation on that plane in r²SCAN+rVV10, while the polar one that it's set against isn't turned. The other methods mostly keep that orientation, which needn't be their lowest. The nearest checks against measurements follow, for r²SCAN+rVV10. The tetragonal phase's energy over the monoclinic's at 0 K, against the heats of that change in hot HfO2 and ZrO2: 28% too high on 2 values (mark 30%); the change is 98% off. This missed our marks. Whether the dopants with which one lab found a high remanent polarisation (Y, La, Sr, Ba, Nd, Sm and Er) favour polar over monoclinic HfO2, at 6.25%, more than those with a low one (Al, Ga, In, Mg, Co and Ni): 42 of 42 pairs go the right way. This met our marks. The order within either group wasn't tested. Which way HfO2's phases move with more Y, Sr, Ba, Mg or Ce, against experiment: 5 of 6 go the right way. This met our marks. The wrong one is Mg's."], "members": [{"member": "Hf0.5Zr0.5O2", "note": "Its own record lists a doubt. The cell that is listed as the monoclinic phase is strongly distorted, and lies 33% of the way to the polar phase. In LDA, the monoclinic phase relaxed to a structure nearer to the polar phase.", "r²SCAN": 32.9, "PBEsol": 42.6, "HSE06": 21.1}, {"member": "HfO2", "note": "A cell that was begun as the Pbcn phase ended nearest to the monoclinic one, 9.2 meV per formula unit lower in r²SCAN+rVV10, and isn't counted. Its own record lists a doubt. The cell that is listed as the monoclinic phase is strongly distorted, and lies 27% of the way to the polar phase.", "r²SCAN": 30.4, "PBEsol": 40.8, "LDA": 63.3, "HSE06": 15.6}, {"member": "ZrO2", "r²SCAN+rVV10": 57.3, "r²SCAN": 57.7, "PBEsol": 52.4, "LDA": 57.5, "HSE06": 62.9}]}, {"quantity": "the tetragonal (P4₂/nmc) phase's energy over that of the polar phase in the film's named orientation, in meV per formula unit", "methods_and_checks": ["DFT, from structures that the learned potential PET-MAD proposed. Each semilocal functional has its own relaxations, and any other method is a single point on those of r²SCAN+rVV10. A film is a bulk cell, strained from its own composition's stress-free polar phase. This phase takes its lowest orientation on that plane in r²SCAN+rVV10, while the polar one that it's set against isn't turned. The other methods mostly keep that orientation, which needn't be their lowest. The nearest checks against measurements follow, for r²SCAN+rVV10. The tetragonal phase's energy over the monoclinic's at 0 K, against the heats of that change in hot HfO2 and ZrO2: 28% too high on 2 values (mark 30%); the change is 98% off. This missed our marks. Whether the dopants with which one lab found a high remanent polarisation (Y, La, Sr, Ba, Nd, Sm and Er) favour polar over monoclinic HfO2, at 6.25%, more than those with a low one (Al, Ga, In, Mg, Co and Ni): 42 of 42 pairs go the right way. This met our marks. The order within either group wasn't tested. Which way HfO2's phases move with more Y, Sr, Ba, Mg or Ce, against experiment: 5 of 6 go the right way. This met our marks. The wrong one is Mg's."], "members": [{"member": "Hf0.5Zr0.5O2", "note": "Its own record lists a doubt. Of the Hf and Zr that could have eight bonds in the tetragonal cell, fewer keep them in r²SCAN (48%) than in r²SCAN+rVV10 (85%). So that cell has distorted there, and part of the difference between the functionals is one of structure.", "r²SCAN+rVV10": 39.0, "PBEsol": 36.2, "LDA": 25.8, "HSE06": 38.8}, {"member": "HfO2", "note": "No value, as the tetragonal phase distorted past our own limits for counting it as that phase."}, {"member": "ZrO2", "r²SCAN+rVV10": 18.5, "r²SCAN": 21.7, "PBEsol": 17.7, "LDA": 4.0, "HSE06": 22.2}]}, {"quantity": "the best-oriented polar phase's energy over that of the polar phase in the film's named orientation, in meV per formula unit", "methods_and_checks": ["DFT, from structures that the learned potential PET-MAD proposed. Each semilocal functional has its own relaxations, and any other method is a single point on those of r²SCAN+rVV10. A film is a bulk cell, strained from its own composition's stress-free polar phase. This phase takes its lowest orientation on that plane in r²SCAN+rVV10, while the polar one that it's set against isn't turned. The other methods mostly keep that orientation, which needn't be their lowest. The nearest checks against measurements follow, for r²SCAN+rVV10. The tetragonal phase's energy over the monoclinic's at 0 K, against the heats of that change in hot HfO2 and ZrO2: 28% too high on 2 values (mark 30%); the change is 98% off. This missed our marks. Whether the dopants with which one lab found a high remanent polarisation (Y, La, Sr, Ba, Nd, Sm and Er) favour polar over monoclinic HfO2, at 6.25%, more than those with a low one (Al, Ga, In, Mg, Co and Ni): 42 of 42 pairs go the right way. This met our marks. The order within either group wasn't tested. Which way HfO2's phases move with more Y, Sr, Ba, Mg or Ce, against experiment: 5 of 6 go the right way. This met our marks. The wrong one is Mg's."], "members": [{"member": "Hf0.5Zr0.5O2", "r²SCAN+rVV10": 0.0, "r²SCAN": 0.0, "PBEsol": 0.0, "LDA": 0.0, "HSE06": 0.0}, {"member": "HfO2", "r²SCAN+rVV10": 0.0, "r²SCAN": 0.0, "PBEsol": 0.0, "LDA": 0.0, "HSE06": 0.0}, {"member": "ZrO2", "r²SCAN+rVV10": 0.0, "r²SCAN": 0.0, "PBEsol": 0.0, "LDA": 0.0, "HSE06": 0.0}], "agreement": {"margin": 2.0, "all methods": {"on_each_member's_sign": {"agree": 0, "disagree": 0, "too_close_to_tell": 3}, "on_each_pair's_order": {"agree": 0, "disagree": 0, "too_close_to_tell": 3}}, "r²SCAN against r²SCAN+rVV10": {"on_each_member's_sign": {"agree": 0, "disagree": 0, "too_close_to_tell": 3}, "on_each_pair's_order": {"agree": 0, "disagree": 0, "too_close_to_tell": 3}, "mean_difference": 0.0, "mean_absolute_difference_as_percent_of_the_mean_size": null, "mean_absolute_difference_in_changes_between_members_as_percent_of_their_mean_size": null}, "PBEsol against r²SCAN+rVV10": {"on_each_member's_sign": {"agree": 0, "disagree": 0, "too_close_to_tell": 3}, "on_each_pair's_order": {"agree": 0, "disagree": 0, "too_close_to_tell": 3}, "mean_difference": 0.0, "mean_absolute_difference_as_percent_of_the_mean_size": null, "mean_absolute_difference_in_changes_between_members_as_percent_of_their_mean_size": null}, "LDA against r²SCAN+rVV10": {"on_each_member's_sign": {"agree": 0, "disagree": 0, "too_close_to_tell": 3}, "on_each_pair's_order": {"agree": 0, "disagree": 0, "too_close_to_tell": 3}, "mean_difference": 0.0, "mean_absolute_difference_as_percent_of_the_mean_size": null, "mean_absolute_difference_in_changes_between_members_as_percent_of_their_mean_size": null}, "HSE06 against r²SCAN+rVV10": {"on_each_member's_sign": {"agree": 0, "disagree": 0, "too_close_to_tell": 3}, "on_each_pair's_order": {"agree": 0, "disagree": 0, "too_close_to_tell": 3}, "mean_difference": 0.0, "mean_absolute_difference_as_percent_of_the_mean_size": null, "mean_absolute_difference_in_changes_between_members_as_percent_of_their_mean_size": null}}}, {"quantity": "the polar phase's gap, in eV", "methods_and_checks": ["DFT, from structures that the learned potential PET-MAD proposed. Each semilocal functional has its own relaxations, and any other method is a single point on those of r²SCAN+rVV10. A film is a bulk cell, strained from its own composition's stress-free polar phase. The gap counts a defect's level. The nearest checks against measurements follow. The HSE06 gap, against a film of Hf0.5Zr0.5O2: 6% too high on 1 value (mark 10%). This met our marks."], "members": [{"member": "Hf0.5Zr0.5O2", "r²SCAN+rVV10": 4.05, "r²SCAN": 4.09, "PBEsol": 3.59, "LDA": 3.56, "HSE06": 5.16}, {"member": "HfO2", "r²SCAN+rVV10": 4.16, "r²SCAN": 4.21, "PBEsol": 3.68, "LDA": 3.64, "HSE06": 5.29}, {"member": "ZrO2", "r²SCAN+rVV10": 3.96, "r²SCAN": 4.0, "PBEsol": 3.51, "LDA": 3.49, "HSE06": 5.07}], "agreement": {"margin": 0.03, "all methods": {"on_each_member's_sign": {"agree": 3, "disagree": 0}, "on_each_pair's_order": {"agree": 3, "disagree": 0}}, "r²SCAN against r²SCAN+rVV10": {"on_each_member's_sign": {"agree": 3, "disagree": 0}, "on_each_pair's_order": {"agree": 3, "disagree": 0}, "mean_difference": 0.0433, "mean_absolute_difference_as_percent_of_the_mean_size": 1.1, "mean_absolute_difference_in_changes_between_members_as_percent_of_their_mean_size": 5.0}, "PBEsol against r²SCAN+rVV10": {"on_each_member's_sign": {"agree": 3, "disagree": 0}, "on_each_pair's_order": {"agree": 3, "disagree": 0}, "mean_difference": -0.463, "mean_absolute_difference_as_percent_of_the_mean_size": 11.4, "mean_absolute_difference_in_changes_between_members_as_percent_of_their_mean_size": 15.0}, "LDA against r²SCAN+rVV10": {"on_each_member's_sign": {"agree": 3, "disagree": 0}, "on_each_pair's_order": {"agree": 3, "disagree": 0}, "mean_difference": -0.493, "mean_absolute_difference_as_percent_of_the_mean_size": 12.2, "mean_absolute_difference_in_changes_between_members_as_percent_of_their_mean_size": 25.0}, "HSE06 against r²SCAN+rVV10": {"on_each_member's_sign": {"agree": 3, "disagree": 0}, "on_each_pair's_order": {"agree": 3, "disagree": 0}, "mean_difference": 1.12, "mean_absolute_difference_as_percent_of_the_mean_size": 27.5, "mean_absolute_difference_in_changes_between_members_as_percent_of_their_mean_size": 10.0}}}, {"quantity": "the barrier to uniform reversal by the tetragonal structure, in meV per formula unit", "methods_and_checks": ["DFT, from structures that the learned potential PET-MAD proposed. Each semilocal functional has its own relaxations, and any other method is a single point on those of r²SCAN+rVV10. A film is a bulk cell, strained from its own composition's stress-free polar phase. A barrier is its top over the starting state, so it leaves out the larger climb from any lower structure on the way. Barriers have no measured values. The nearest checks against measurements follow, for r²SCAN+rVV10. The steepest slope of a uniform reversal's energy against its polarisation, on the route where it's least, against the coercive fields along c of (111) HfO2 films with Ce, Y or Zr: 7.7 times as large on 5 values (mark 50%). This missed our marks. Films switch by nuclei and moving walls."], "members": [{"member": "Hf0.5Zr0.5O2", "r²SCAN+rVV10": 57.8, "r²SCAN": 57.3, "PBEsol": 54.5, "LDA": 51.7, "HSE06": 53.5}, {"member": "HfO2", "r²SCAN+rVV10": 67.6, "r²SCAN": 66.8, "PBEsol": 62.6, "LDA": 64.7, "HSE06": 63.7}, {"member": "ZrO2", "r²SCAN+rVV10": 39.7, "r²SCAN": 37.8, "PBEsol": 37.6, "LDA": 35.0, "HSE06": 36.0}], "agreement": {"margin": 2.0, "all methods": {"on_each_member's_sign": {"agree": 3, "disagree": 0}, "on_each_pair's_order": {"agree": 3, "disagree": 0}}, "r²SCAN against r²SCAN+rVV10": {"on_each_member's_sign": {"agree": 3, "disagree": 0}, "on_each_pair's_order": {"agree": 3, "disagree": 0}, "mean_difference": -1.07, "mean_absolute_difference_as_percent_of_the_mean_size": 1.9, "mean_absolute_difference_in_changes_between_members_as_percent_of_their_mean_size": 5.0}, "PBEsol against r²SCAN+rVV10": {"on_each_member's_sign": {"agree": 3, "disagree": 0}, "on_each_pair's_order": {"agree": 3, "disagree": 0}, "mean_difference": -3.47, "mean_absolute_difference_as_percent_of_the_mean_size": 6.3, "mean_absolute_difference_in_changes_between_members_as_percent_of_their_mean_size": 10.4}, "LDA against r²SCAN+rVV10": {"on_each_member's_sign": {"agree": 3, "disagree": 0}, "on_each_pair's_order": {"agree": 3, "disagree": 0}, "mean_difference": -4.57, "mean_absolute_difference_as_percent_of_the_mean_size": 8.3, "mean_absolute_difference_in_changes_between_members_as_percent_of_their_mean_size": 11.5}, "HSE06 against r²SCAN+rVV10": {"on_each_member's_sign": {"agree": 3, "disagree": 0}, "on_each_pair's_order": {"agree": 3, "disagree": 0}, "mean_difference": -3.97, "mean_absolute_difference_as_percent_of_the_mean_size": 7.2, "mean_absolute_difference_in_changes_between_members_as_percent_of_their_mean_size": 2.2}}}, {"quantity": "the barrier to uniform reversal across the cation planes, in meV per formula unit", "methods_and_checks": ["DFT, from structures that the learned potential PET-MAD proposed. Each semilocal functional has its own relaxations, and any other method is a single point on those of r²SCAN+rVV10. A film is a bulk cell, strained from its own composition's stress-free polar phase. A barrier is its top over the starting state, so it leaves out the larger climb from any lower structure on the way. Barriers have no measured values. The nearest checks against measurements follow, for r²SCAN+rVV10. The steepest slope of a uniform reversal's energy against its polarisation, on the route where it's least, against the coercive fields along c of (111) HfO2 films with Ce, Y or Zr: 7.7 times as large on 5 values (mark 50%). This missed our marks. Films switch by nuclei and moving walls."], "members": [{"member": "Hf0.5Zr0.5O2", "r²SCAN+rVV10": 147.3, "r²SCAN": 158.1, "PBEsol": 148.9, "LDA": 148.2, "HSE06": 173.8}, {"member": "HfO2", "r²SCAN+rVV10": 161.7, "r²SCAN": 173.0, "PBEsol": 161.8, "LDA": 158.9, "HSE06": 187.5}, {"member": "ZrO2", "r²SCAN+rVV10": 129.5, "r²SCAN": 140.1, "PBEsol": 132.9, "LDA": 132.5, "HSE06": 158.6}], "agreement": {"margin": 2.0, "all methods": {"on_each_member's_sign": {"agree": 3, "disagree": 0}, "on_each_pair's_order": {"agree": 3, "disagree": 0}}, "r²SCAN against r²SCAN+rVV10": {"on_each_member's_sign": {"agree": 3, "disagree": 0}, "on_each_pair's_order": {"agree": 3, "disagree": 0}, "mean_difference": 10.9, "mean_absolute_difference_as_percent_of_the_mean_size": 7.5, "mean_absolute_difference_in_changes_between_members_as_percent_of_their_mean_size": 2.2}, "PBEsol against r²SCAN+rVV10": {"on_each_member's_sign": {"agree": 3, "disagree": 0}, "on_each_pair's_order": {"agree": 3, "disagree": 0}, "mean_difference": 1.7, "mean_absolute_difference_as_percent_of_the_mean_size": 1.2, "mean_absolute_difference_in_changes_between_members_as_percent_of_their_mean_size": 10.2}, "LDA against r²SCAN+rVV10": {"on_each_member's_sign": {"agree": 3, "disagree": 0}, "on_each_pair's_order": {"agree": 3, "disagree": 0}, "mean_difference": 0.367, "mean_absolute_difference_as_percent_of_the_mean_size": 1.5, "mean_absolute_difference_in_changes_between_members_as_percent_of_their_mean_size": 18.0}, "HSE06 against r²SCAN+rVV10": {"on_each_member's_sign": {"agree": 3, "disagree": 0}, "on_each_pair's_order": {"agree": 3, "disagree": 0}, "mean_difference": 27.1, "mean_absolute_difference_as_percent_of_the_mean_size": 18.6, "mean_absolute_difference_in_changes_between_members_as_percent_of_their_mean_size": 10.2}}}, {"quantity": "the barrier on the lowest free path found, in meV per formula unit", "methods_and_checks": ["DFT, from structures that the learned potential PET-MAD proposed. Each semilocal functional has its own relaxations, and any other method is a single point on those of r²SCAN+rVV10. A film is a bulk cell, strained from its own composition's stress-free polar phase. A barrier is its top over the starting state, so it leaves out the larger climb from any lower structure on the way. On a free path the rows of atoms needn't reverse in step, so its barrier depends on the cell's size. The main method is r²SCAN+rVV10. The other methods have only the saddle that is highest in the main one. Barriers have no measured values. The nearest checks against measurements follow, for r²SCAN+rVV10. The steepest slope of a uniform reversal's energy against its polarisation, on the route where it's least, against the coercive fields along c of (111) HfO2 films with Ce, Y or Zr: 7.7 times as large on 5 values (mark 50%). This missed our marks. Films switch by nuclei and moving walls."], "members": [{"member": "Hf0.5Zr0.5O2", "r²SCAN+rVV10": 47.3, "r²SCAN": 46.9, "PBEsol": 44.2, "LDA": 39.9, "HSE06": 44.0}, {"member": "HfO2", "r²SCAN+rVV10": 50.8, "r²SCAN": 49.7, "PBEsol": 46.7, "LDA": 50.7, "HSE06": 48.0}, {"member": "ZrO2", "note": "Its own record lists a doubt. In LDA no saddle was found near the free path's top, so it has no value there.", "r²SCAN+rVV10": 31.8, "r²SCAN": 30.6, "PBEsol": 29.8, "HSE06": 28.8}], "agreement": {"margin": 2.0, "all methods": {"on_each_member's_sign": {"agree": 3, "disagree": 0}, "on_each_pair's_order": {"agree": 3, "disagree": 0}}, "r²SCAN against r²SCAN+rVV10": {"on_each_member's_sign": {"agree": 3, "disagree": 0}, "on_each_pair's_order": {"agree": 3, "disagree": 0}, "mean_difference": -0.9, "mean_absolute_difference_as_percent_of_the_mean_size": 2.1, "mean_absolute_difference_in_changes_between_members_as_percent_of_their_mean_size": 4.2}, "PBEsol against r²SCAN+rVV10": {"on_each_member's_sign": {"agree": 3, "disagree": 0}, "on_each_pair's_order": {"agree": 3, "disagree": 0}, "mean_difference": -3.07, "mean_absolute_difference_as_percent_of_the_mean_size": 7.1, "mean_absolute_difference_in_changes_between_members_as_percent_of_their_mean_size": 11.1}, "HSE06 against r²SCAN+rVV10": {"on_each_member's_sign": {"agree": 3, "disagree": 0}, "on_each_pair's_order": {"agree": 3, "disagree": 0}, "mean_difference": -3.03, "mean_absolute_difference_as_percent_of_the_mean_size": 7.0, "mean_absolute_difference_in_changes_between_members_as_percent_of_their_mean_size": 2.6}, "LDA against r²SCAN+rVV10": {"on_each_member's_sign": {"agree": 2, "disagree": 0}, "on_each_pair's_order": {"agree": 1, "disagree": 0}, "mean_difference": -3.75, "mean_absolute_difference_as_percent_of_the_mean_size": 7.6, "mean_absolute_difference_in_changes_between_members_as_percent_of_their_mean_size": 208.6}}}, {"quantity": "the polarisation that reverses by the tetragonal structure, in μC/cm²", "methods_and_checks": ["DFT, from structures that the learned potential PET-MAD proposed. Each semilocal functional has its own relaxations, and any other method is a single point on those of r²SCAN+rVV10. A film is a bulk cell, strained from its own composition's stress-free polar phase. The nearest checks against measurements follow, for r²SCAN+rVV10. The polarisation by the tetragonal route, against spontaneous ones inferred from Y-doped HfO2 films: 12% off on 3 values (mark 20%). This met our marks. That polarisation, against √3 times the remanent one of (111) HfO2 films with Ce, Y or Zr: 2.1 times as large on 5 values (mark 20%); the changes are 46% off; 2 of 2 go the right way. This missed our marks. A remanent value counts only the part of a film that is polar and switches."], "members": [{"member": "Hf0.5Zr0.5O2", "r²SCAN+rVV10": 48.7, "r²SCAN": 47.1, "PBEsol": 49.4, "LDA": 51.2}, {"member": "HfO2", "r²SCAN+rVV10": 49.3, "r²SCAN": 47.6, "PBEsol": 49.7}, {"member": "ZrO2", "r²SCAN+rVV10": 48.3, "r²SCAN": 46.5, "PBEsol": 49.0, "LDA": 50.6}]}, {"quantity": "the polarisation that reverses across the cation planes, in μC/cm²", "methods_and_checks": ["DFT, from structures that the learned potential PET-MAD proposed. Each semilocal functional has its own relaxations, and any other method is a single point on those of r²SCAN+rVV10. A film is a bulk cell, strained from its own composition's stress-free polar phase. The nearest checks against measurements follow, for r²SCAN+rVV10. The polarisation by the tetragonal route, against spontaneous ones inferred from Y-doped HfO2 films: 12% off on 3 values (mark 20%). This met our marks. That polarisation, against √3 times the remanent one of (111) HfO2 films with Ce, Y or Zr: 2.1 times as large on 5 values (mark 20%); the changes are 46% off; 2 of 2 go the right way. This missed our marks. A remanent value counts only the part of a film that is polar and switches."], "members": [{"member": "Hf0.5Zr0.5O2", "r²SCAN+rVV10": 65.2, "r²SCAN": 66.4, "PBEsol": 65.1, "LDA": 65.1}, {"member": "HfO2", "r²SCAN+rVV10": 65.9, "r²SCAN": 67.1, "PBEsol": 65.7, "LDA": 65.4}, {"member": "ZrO2", "r²SCAN+rVV10": 64.5, "r²SCAN": 65.9, "PBEsol": 64.6, "LDA": 64.6}], "agreement": {"margin": 0.3, "all methods": {"on_each_member's_sign": {"agree": 3, "disagree": 0}, "on_each_pair's_order": {"agree": 2, "disagree": 0, "too_close_to_tell": 1}}, "r²SCAN against r²SCAN+rVV10": {"on_each_member's_sign": {"agree": 3, "disagree": 0}, "on_each_pair's_order": {"agree": 3, "disagree": 0}, "mean_difference": 1.27, "mean_absolute_difference_as_percent_of_the_mean_size": 1.9, "mean_absolute_difference_in_changes_between_members_as_percent_of_their_mean_size": 14.3}, "PBEsol against r²SCAN+rVV10": {"on_each_member's_sign": {"agree": 3, "disagree": 0}, "on_each_pair's_order": {"agree": 3, "disagree": 0}, "mean_difference": -0.0667, "mean_absolute_difference_as_percent_of_the_mean_size": 0.2, "mean_absolute_difference_in_changes_between_members_as_percent_of_their_mean_size": 21.4}, "LDA against r²SCAN+rVV10": {"on_each_member's_sign": {"agree": 3, "disagree": 0}, "on_each_pair's_order": {"agree": 2, "disagree": 0, "too_close_to_tell": 1}, "mean_difference": -0.167, "mean_absolute_difference_as_percent_of_the_mean_size": 0.4, "mean_absolute_difference_in_changes_between_members_as_percent_of_their_mean_size": 42.9}}}]}